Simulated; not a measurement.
{"formula": "NbFeCoAl", "space_group": "F-43m", "property": "orbital make-up of the electronic states", "method": {"name": "r²SCAN, with Löwdin's projections of the states", "program": "our DFT code", "known_error": "In our tests on 61 crystals, our DFT code and VASP agreed within 0.05 eV on a centre and 1 point on a share nine times in ten, but another choice of orbitals often changes a share by 10 to 60% of itself, and typically moves a centre by 0.1 eV, or by 0.3 for an early metal's d and 0.7 for a metal's p."}, "notes": ["Our DFT code projects the states on free atoms' orbitals, made orthogonal by Löwdin's method, and our own script averages over energy, so counts and shares are approximate.", "A shell's centre is the mean energy of the middle 80% of its filled states, over all its element's atoms, and its marks are the means around their 10% and 90% points. Its count includes its share of the bonds, so a formally empty shell has one too.", "Energies are from the Fermi level, and states are counted down to −12 eV, or −17 for Nb 4d and Al 3p. A shell may have gaps between its marks, so its centre is a mean and needn't be a level. Weight in a distant band can pull a mark far out, and the centre too.", "Densities of states are of both spins, and are converged to about 5%, except beside narrow peaks and in dips. Those at the Fermi level are averaged over about 0.1 eV, so beside a steep edge they take in its tail.", "The rest of the states lies in shells that aren't named, such as most elements' outer s, or in no orbital, as between the atoms. Most metals' empty p shells aren't projected on, so their neighbours' counts and shares take in part of that weight.", "The remaining notes are on the crystal's structure and ground state.", "r²SCAN puts the magnetic metals Cr, Fe and Co too low in energy beside many of their compounds, so one that has been made can seem unstable, most of all where that element is among its competing phases.", "r²SCAN can give a metal moments that are too large, or that the real one lacks, and can choose the wrong order."], "caution": "The crystal's structure or ground state is in some doubt; see the notes after the results.", "structure": {"cell": {"a": 5.952}, "sites": [["Nb", "4a", 0, 0, 0], ["Fe", "4c", 0.25, 0.25, 0.25], ["Co", "4d", 0.75, 0.75, 0.75], ["Al", "4b", 0.5, 0.5, 0.5]], "relaxed_in": "r²SCAN", "starting_structure": "a calculated one from the Open Quantum Materials Database"}, "values": {"filled_shells": {"Nb 4d": {"electrons_per_atom": 4.4, "centre_eV": -3.06, "lower_mark_eV": -5.5, "upper_mark_eV": -1.2}, "Fe 3d": {"electrons_per_atom": 6.9, "centre_eV": -1.96, "lower_mark_eV": -3.8, "upper_mark_eV": -0.8}, "Co 3d": {"electrons_per_atom": 7.8, "centre_eV": -2.56, "lower_mark_eV": -4.2, "upper_mark_eV": -1.1}, "Al 3p": {"electrons_per_atom": 2.5, "centre_eV": -3.53, "lower_mark_eV": -5.8, "upper_mark_eV": -1.2}}, "states_at_the_fermi_level_per_eV_per_atom": 0.29, "mean_states_per_eV_per_atom_in_ranges_from_the_fermi_level": {"−1.5 to 0 eV": 0.96, "−0.3 to 0 eV": 0.29, "0 to 0.3 eV": 0.33, "0 to 1.5 eV": 0.63}, "shares_at_the_fermi_level_percent": {"Fe 3d": 28, "Co 3d": 28, "Nb 4d": 23, "Al 3p": 13, "the rest": 9}, "states_at_the_fermi_level_per_eV_per_atom_of_its_element": {"Nb 4d": 0.27, "Fe 3d": 0.32, "Co 3d": 0.32, "Al 3p": 0.15}}, "ground_state": {"method": "r²SCAN", "program": "our DFT code", "energy_above_hull_meV_per_atom": 14, "magnetic_order": "antiferromagnetic"}, "notes_on_the_results": {"notes": ["Within 1.5 eV of the Fermi level the density of states, per eV and atom and averaged over about 0.1 eV, is highest (1.96) at −1.35 eV. Within 1.5 eV of the Fermi level it is lowest (0.29) at the Fermi level.", "The remaining notes are on the crystal's structure and ground state.", "In its magnetic order, a distortion strains the crystal by up to 2.2%, which is averaged out in the structure that is given."]}, "run_times": {"this_property": ["Our DFT code, r²SCAN single point with density of states (8 atoms, 384 k-points, 2,816-point k-mesh for the density of states, spin-polarised): 62 s on 16 vCPUs (AMD EPYC)."]}}